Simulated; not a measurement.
{"formula": "TaS2Br", "space_group": "Cmcm", "property": "refractive index and optical absorption", "method": {"name": "r²SCAN+rVV10 by independent particles, moved to HSE06's gap, without excitons, local fields, phonons or spin–orbit coupling", "program": "dft", "known_error": "In our tests on 54 crystals with direct gaps over 1.2 eV, it missed the refractive index measured below the gap by 3% on average, while Abbe numbers were about a quarter too high, and absorption near the edge was often only half the measured."}, "notes": ["Local fields would lower the index and the absorption most for light polarised perpendicular to its layers. In our tests on four layered semiconductors, that index less the one within the layers was 0.2 to 0.6 too high, so a large birefringence may be half the real one, and a small one many times too small or of the wrong sign.", "The onsets share the error of HSE06's gap. We have no test on such crystals, and in our tests on other compounds of early transition metals HSE06 was usually wider than the measured gap, mostly an edge of absorption, by 0.4 to 1.0 eV."], "caution": "Some of these results are doubtful; see the notes after them.", "values": {"refractive_index_at_long_wavelengths": 3.07, "electronic_permittivity": 9.44, "refractive_index_at_589_nm": 3.22, "refractive_index_at_589_nm_by_polarisation": {"along a": 3.53, "along b": 2.76, "along c": 3.41}, "birefringence_at_long_wavelengths": 0.932, "birefringence_at_589_nm": 0.774, "abbe_number": null, "onset_of_direct_absorption_at_1_per_μm_eV": 1.13, "onset_above_band_gap_eV": 0.01, "onset_of_direct_absorption_at_10_per_μm_eV": 2.63, "direct_absorption_at_589_nm_per_μm": 9.2, "efficiency_of_an_ideal_solar_cell_0.5_μm_thick_by_direct_absorption_percent": 32.4}, "structure": {"cell": {"a": 3.415, "b": 12.758, "c": 7.625}, "sites": [["Ta", "4c", 0, 0.2391, 0.25], ["S", "8f", 0, 0.1659, 0.5715], ["Br", "4c", 0, 0.5759, 0.25]], "relaxed_in": "r²SCAN+rVV10", "starting_structure": "a calculated one from the Alexandria database"}, "ground_state": {"method": "r²SCAN+rVV10", "program": "dft", "energy_above_hull_meV_per_atom": 20, "magnetic_order": "none"}, "notes_on_the_results": {"notes": ["Every transition is moved up by 0.49 eV, which makes the least direct gap 1.12 eV, as in HSE06. That is also its band gap.", "The transition across r²SCAN+rVV10's least direct gap, at Γ, is weak: its Kane energy 2|p|²/m is 0.78 eV, as a mean over polarisations (0.00 along a, 0.00 along b and 2.3 along c). The first transition at that point whose mean Kane energy is 1 eV or more lies 2.71 eV higher.", "Some polarisation reaches 1 per μm at 1.12 eV, and at 2.14 eV all of them do, a spread of 1.02 eV. By axis, it is first reached at 1.85 eV along a, 2.14 eV along b and 1.12 eV along c.", "Up to 8 eV, the mean ε₂, smoothed by 0.1 eV, has peaks of 7.4 at 3.4 eV, 12 at 4.7 eV and 12 at 5.5 eV.", "Light of 589 nm lies above the direct gap, so the index there is the real part of a complex one, which we haven't tested and which can change fast with the wavelength. The mean index rises by 0.0239 from 656 to 486 nm, for an Abbe number of 92.6, which doesn't count, since the crystal absorbs at or near those wavelengths.", "Sunlight (AM1.5G) offers 43.7 mA/cm² above the band gap of 1.12 eV, of which a film 500 nm thick on a mirror, with no reflection at its front, absorbs 42.5. With only the radiative loss of a perfect absorber with that gap, a film's efficiency would be 32.4%.", "The remaining notes are on the crystal's structure and ground state.", "At its size, the gap in r²SCAN+rVV10 is typically 20 to 40% too narrow, by our tests, and can be under half the real one."]}, "run_times": {"this_property": ["HSE06 single point with band energies (8 atoms, 108 k-points, bands at 2 k-points): 25 s on 16 vCPUs (Intel Xeon).", "HSE06 single point (8 atoms, 108 k-points): 17 s on 16 vCPUs (Intel Xeon).", "r²SCAN+rVV10 single point with independent-particle optics (8 atoms, 240 k-points, 120-point k-mesh for the optics, 75 bands, k·p interpolation between the k-points): 50 s on 4 vCPUs (Intel Xeon).", "r²SCAN+rVV10 single point with independent-particle optics (8 atoms, 240 k-points, 1 k-point for the optics, 22 empty bands): 28 s on 4 vCPUs (Intel Xeon).", "Together these used 16 vCPU-minutes."]}}